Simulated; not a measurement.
{"formula": "HoGa", "space_group": "Cmcm", "property": "magnetic ground state among collinear orders", "method": {"name": "r²SCAN", "program": "our DFT code", "known_error": "On metals with no moment on V to Ni or in an f shell in our tests, it told rightly whether a magnet has a net moment or is an antiferromagnet in 4 of 7, gave moments to 7 of 18 that have no magnetic order, and made weak magnets' moments several times too large. Its competing phases and elements may have used one too. Put on one zero, their energies agreed within 0.13 meV per atom in nine of ten, but about one magnetic run in fifty ended in another state."}, "notes": ["The moments are spins alone, and a site's is that within a sphere whose radius is about 0.4 of its atom's shortest bond.", "The polarisation is averaged over about 0.1 eV.", "Ho is calculated as trivalent, with its 4f electrons held in the core, so their moment and levels are left out. Its PAW file is pslibrary's, regenerated with an added f projector that was set by agreement with VASP."], "caution": "Some of these results are doubtful; see the notes after them.", "structure": {"cell": {"a": 4.289, "b": 10.753, "c": 4.034}, "sites": [["Ho", "4c", 0, 0.139, 0.25], ["Ga", "4c", 0, 0.4249, 0.25]], "relaxed_in": "r²SCAN", "starting_structure": "a calculated one from the Materials Project"}, "values": {"magnetic_order_without_4f_moments": "ferromagnetic", "kind_of_order_is_decided_in_this_method": true, "net_moment_without_4f_moments_μB_per_formula_unit": 0.23, "magnetisation_without_4f_moments_T": 0.058, "site_moments_without_4f_moments_μB": {"Ho": 0.08}, "spin_polarisation_at_fermi_level_percent_without_4f_moments": 37, "list_of_orders": [{"order": "parallel spins", "energy_meV_per_magnetic_atom": 0}, {"order": "no moments", "energy_meV_per_magnetic_atom": 8.6}]}, "measured": ["The measured magnetic order is ferromagnetic, at 3 K, by neutron diffraction, on a powder (Susilo et al., Journal of Physics: Conference Series, 2012). The calculation holds the 4f electrons of Ho in the core, and so leaves out their moments.", "A real order can be non-collinear, or repeat over a longer distance than any of the few arrangements that are calculated."], "ground_state": {"method": "r²SCAN", "program": "our DFT code", "energy_above_hull_meV_per_atom": 0}, "notes_on_the_results": {"notes": ["By their coarse meshes of k-points, the list's energies can be several meV off.", "Its only moments lie outside the 4f shells of Ho. The real crystal's order would be set by the 4f moments, which are left out.", "DFT often gives a metal weak moments, outside its 4f shells, that the real one lacks, so this one's may not be real.", "This is the lowest state found from seven collinear starts. The list's distances and energies, per Ho, are from rougher runs with fewer k-points, on the structure relaxed from parallel spins. With the two compared states relaxed and with the full k-points, the best other state lies 7.7 meV per Ho higher."]}}